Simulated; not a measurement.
{"title": "The residual resistivity of Al5Mo (space group R-3c) with vacancies on sites of Mo, 6.2 for each 100 of all its sites, which is 38% of its Mo sites", "composition, at.%": {"Al": 88.9, "Mo": 11.1}, "the perfect crystal": "Al5Mo (space group R-3c), R-3c (167)", "series": ["The residual resistivity of Al5Mo (space group R-3c) with vacancies on sites of Mo", "The residual resistivity of Al5Mo (space group R-3c) with defects, about 6 for each 100 of all the crystal's sites", "The residual resistivity of aluminides with vacancies on sites of the other element, about 6 for each 100 of all the crystal's sites"], "method": "The Kubo–Greenwood formula, summed by our own script on the levels and velocities of plane-wave PAW DFT in VASP 6.6.1, in r²SCAN, PBEsol and LDA, all on structures that PBEsol relaxed at 400 eV on 2×2×2 k-points. Each method has one self-consistent run on each cell, on 8 other inequivalent k-points, at 400 eV, with a Gaussian smearing of 0.1 eV and the PBE PAW datasets Al and Mo. The runs have no spin, and no moments were tried. A periodic cell conducts perfectly by itself, so each one's conductivity, as a mean over directions, was summed with an added scattering rate η of 0.1 to 0.5 eV (a Lorentzian's half width), and fitted to 1/(ρ + aη) + cη. The result is the cells' mean ρ, and the extrapolation is our own. The atoms are at rest, so it leaves out phonons, as well as grain boundaries, surfaces, spin–orbit coupling and localisation beyond the cell.", "structures found by": "Three supercells of different shapes each had 160 Al and 32 Mo sites. In each, 12 random Mo atoms were taken out. Each cell was shaken and relaxed on the learned potential PET-MAD, and PBEsol then relaxed its atoms and its cell. The disorder is frozen in, and wasn't annealed. We didn't calculate whether the crystal would hold so much, or would hold it in this form, so a real film may instead have other defects, clusters or a second phase.", "our tests": "We compared about 680 of our results with about 3 defects for each 100 sites, in PBEsol, with the dilute limit by another method and program, which they needn't match exactly. In hosts with ample carriers, about 530 defects with no spin gave a median of 0.99 times that limit, with four fifths between 0.78 and 1.22 times, and all between 0.3 and 2.5. Another 70 weak scatterers, whose limit is under 5 µΩ·cm, gave 0.8 to 2.3 times, and 34 that were run with spin 0.2 to 1.9. In semimetals and other hosts with few carriers, 46 gave 0.1 to 3.3 times. That leaves out the cases that we call unresolved and ten whose guests lay in another place, and no larger amount was compared. The functionals share these errors, so their spread is no bound on them.", "lab check": "This method narrowly passed its lab check on crystals. r²SCAN (or PBEsol, for three with moments) was off by a factor of 1.32 on average, where our limit for passing is 1.35, against the measured residual resistivities of 21 crystals with 2 to 26% of vacancies or solutes. It gave 0.6 to 1.3 times the measured value, but 3.5 times for one nitride whose perfect crystal is unstable. It put in the right order all ten pairs that differ only in amount, and whose measured values differ by over 20%. None had interstitials or exchanged atoms, and none was of NiAl, TiN, Ru, Mo, Rh or Ir.", "results": {"r²SCAN": {"the residual resistivity, in µΩ·cm": 146, "the same from each cell alone, µΩ·cm": [127, 162, 148], "the same from η of 0.2 to 0.6 eV, µΩ·cm": 146, "the same for the perfect crystal, which should give zero, µΩ·cm": 1.4, "states at the Fermi level, per eV and atom": 0.31, "the perfect crystal's states there": 0.25}, "PBEsol": {"the residual resistivity, in µΩ·cm": 142, "the same from each cell alone, µΩ·cm": [126, 157, 143], "the same from η of 0.2 to 0.6 eV, µΩ·cm": 142, "the same for the perfect crystal, which should give zero, µΩ·cm": 1.6, "states at the Fermi level, per eV and atom": 0.33, "the perfect crystal's states there": 0.26}, "LDA": {"the residual resistivity, in µΩ·cm": 142, "the same from each cell alone, µΩ·cm": [127, 156, 143], "the same from η of 0.2 to 0.6 eV, µΩ·cm": 142, "the same for the perfect crystal, which should give zero, µΩ·cm": 1.6, "states at the Fermi level, per eV and atom": 0.33, "the perfect crystal's states there": 0.26}}, "the methods' range, as % of their mean": 3, "the resistivity over the number of defects for each 100 of all the sites, µΩ·cm": {"r²SCAN": 23, "PBEsol": 23, "LDA": 23}, "each element's rough share of the states at the Fermi level within the atoms' spheres, in r²SCAN, %": {"Al": 44, "Mo": 56}, "the relaxed cells, in PBEsol": {"density, g/cm³": 3.53, "the perfect crystal's density, g/cm³": 4.21, "swelling over the perfect crystal with as many sites, % by volume (unsure by 0.5 points or more)": 0.7, "the largest principal strain of any cell against the perfect crystal, at equal volumes, % (unsure by up to 2 points)": 0.8, "rms move of the atoms from their sites, Å": 0.07, "shortest and typical distance from an atom of the first element to the nearest of the second, Å": {"Mo–Mo": [4.83, 4.87], "Mo–Al": [2.68, 2.7], "Al–Al": [2.66, 2.71]}}, "the first cell": {"vectors, Å": [[-9.792, 5.685, 8.796], [-9.82, -5.666, -8.84], [0.031, -11.317, 8.795]], "atoms, Å": [["Al", -7.32, -12.71, 4.47], ["Al", -6.6, -2.79, 2.17], ["Al", -8.09, -0.05, 6.66], ["Al", -7.33, -1.35, -0.08], ["Al", -8.24, -2.82, 6.59], ["Al", -17.09, -7.05, 4.3], ["Al", -6.53, 0.02, 2.22], ["Al", -7.33, -1.5, 8.87], ["Al", -5.77, -1.47, 6.63], ["Al", -8.97, -1.32, 2.15], ["Al", -9.78, -8.53, 4.4], ["Al", -9.03, -9.86, 10.91], ["Al", -10.54, 4.25, 6.56], ["Al", -9.85, -8.45, 8.67], ["Al", -10.58, 1.46, 6.57], ["Al", -9.84, -8.49, -4.5], ["Al", -8.88, -7.14, 10.94], ["Al", -9.81, 2.87, 8.84], ["Al", -8.12, 2.74, 6.61], ["Al", -11.36, -8.41, 10.95], ["Al", -12.28, -4.25, 4.42], ["Al", -11.45, -5.57, 10.95], ["Al", -3.2, -8.51, 6.6], ["Al", -12.28, -4.21, 8.7], ["Al", -3.28, -11.28, 6.59], ["Al", -12.23, -4.31, -4.54], ["Al", -11.27, -2.8, 10.93], ["Al", -2.43, -9.91, 8.87], ["Al", -0.84, -9.95, 6.6], ["Al", -4.06, -9.84, 2.2], ["Al", -12.22, -7.03, 13.23], ["Al", -1.71, -2.92, 2.21], ["Al", -13.0, -5.61, -2.28], ["Al", -2.44, -1.42, -0.08], ["Al", -13.04, -8.42, -2.21], ["Al", -12.29, -7.1, 4.26], ["Al", -11.35, -5.76, -6.64], ["Al", -12.3, -7.02, 0.04], ["Al", -10.61, -7.21, -2.2], ["Al", -4.04, -1.34, 2.21], ["Al", -14.68, 0.09, 4.48], ["Al", -4.23, -7.07, 2.19], ["Al", -5.56, -4.29, 6.62], ["Al", -4.89, -5.68, -0.09], ["Al", -5.78, -7.01, 6.67], ["Al", -14.68, -11.26, 4.3], ["Al", -4.14, -4.31, 2.17], ["Al", -4.8, -5.63, 8.88], ["Al", -3.21, -5.75, 6.54], ["Al", -6.57, -5.58, 2.18], ["Al", -4.91, -8.48, 4.47], ["Al", -4.19, 1.43, 2.25], ["Al", -15.44, -1.49, -2.27], ["Al", -4.84, -8.52, 8.78], ["Al", -15.54, -4.21, -2.25], ["Al", -14.69, -2.8, 4.3], ["Al", -4.06, -7.14, 11.02], ["Al", -14.64, -2.79, -0.04], ["Al", -13.05, -2.91, -2.32], ["Al", -6.46, -8.45, 11.05], ["Al", -7.28, -4.21, 4.44], ["Al", -6.52, -5.75, 11.01], ["Al", -17.95, -8.4, 6.54], ["Al", -7.26, -4.32, 8.71], ["Al", -18.01, -11.19, 6.54], ["Al", -7.38, -4.21, -4.45], ["Al", -6.5, -2.95, 10.98], ["Al", -17.15, -9.87, 8.82], ["Al", -15.54, -9.93, 6.59], ["Al", -8.87, -4.23, 10.92], ["Al", -7.37, -7.04, 13.26], ["Al", -16.35, -2.79, 2.09], ["Al", -8.19, -5.68, -2.25], ["Al", -17.15, -1.33, -0.14], ["Al", -8.22, -8.51, -2.28], ["Al", -7.29, -7.08, 4.37], ["Al", -16.32, -0.04, 2.2], ["Al", -7.36, -7.16, -0.02], ["Al", -5.75, -7.07, -2.25], ["Al", -18.68, -1.39, 2.13], ["Al", -9.75, 0.03, 4.4], ["Al", -8.95, -1.32, 11.01], ["Al", -10.59, -9.97, -2.24], ["Al", -9.81, 0.06, 8.78], ["Al", -0.82, -7.06, 6.53], ["Al", -9.78, -11.25, 4.3], ["Al", -18.71, -4.19, 2.16], ["Al", -9.76, -11.44, 0.02], ["Al", -8.24, -11.36, -2.25], ["Al", -11.36, 0.05, 11.02], ["Al", -9.75, -2.89, 13.18], ["Al", -9.07, -4.3, -6.59], ["Al", -10.56, -12.72, 6.58], ["Al", -9.81, -14.18, -0.04], ["Al", -10.59, -4.15, -2.25], ["Al", -9.78, -2.77, 4.31], ["Al", -8.96, -12.89, 2.25], ["Al", -9.84, -2.84, 0.06], ["Al", -8.24, -2.8, -2.16], ["Al", -11.43, -14.09, 2.19], ["Al", -2.5, -4.25, 4.45], ["Al", -11.4, -11.28, 2.14], ["Al", -13.02, -8.49, 6.58], ["Al", -12.24, -9.89, -0.1], ["Al", -13.09, -11.32, 6.58], ["Al", -12.24, 1.49, 4.29], ["Al", -11.3, -8.47, 2.13], ["Al", -12.29, -9.87, 8.86], ["Al", -10.68, -10.0, 6.6], ["Al", -13.78, -9.8, 2.17], ["Al", -12.22, -12.67, 4.4], ["Al", -11.52, -2.8, 2.2], ["Al", -12.93, 0.04, 6.55], ["Al", -12.29, -1.43, -0.05], ["Al", -13.03, -2.67, 6.57], ["Al", -2.48, -7.13, 4.29], ["Al", -11.4, -0.05, 2.18], ["Al", -12.29, -1.34, 8.85], ["Al", -10.62, -1.4, 6.6], ["Al", -13.86, -1.31, 2.23], ["Al", -4.89, -0.04, 4.48], ["Al", -14.02, -7.02, 2.15], ["Al", -15.37, -4.14, 6.55], ["Al", -14.7, -5.66, -0.12], ["Al", -15.53, -6.98, 6.58], ["Al", -4.9, -11.32, 4.33], ["Al", -13.89, -4.23, 2.13], ["Al", -14.67, -5.62, 8.84], ["Al", -13.02, -5.72, 6.54], ["Al", -16.35, -5.54, 2.14], ["Al", -14.7, -8.47, 4.45], ["Al", -13.95, 1.41, 2.2], ["Al", -5.67, -1.46, -2.19], ["Al", -14.71, -8.47, 8.72], ["Al", -5.86, -4.19, -2.15], ["Al", -4.89, -2.82, 4.34], ["Al", -13.85, -7.09, 10.98], ["Al", -4.87, -2.8, 0.07], ["Al", -13.08, 2.81, 6.57], ["Al", -6.54, -14.1, 2.2], ["Al", -17.08, -4.2, 4.4], ["Al", -6.58, -11.32, 2.18], ["Al", -8.17, -8.44, 6.59], ["Al", -7.3, -9.94, -0.12], ["Al", -8.26, -11.25, 6.58], ["Al", -7.39, 1.39, 4.38], ["Al", -6.56, -8.56, 2.15], ["Al", -7.31, -9.86, 8.84], ["Al", -5.78, -9.92, 6.6], ["Al", -8.93, -9.79, 2.09], ["Al", -9.81, -5.74, -4.38], ["Al", -8.96, -7.01, 2.19], ["Al", -10.63, -4.14, 6.54], ["Al", -9.82, -5.64, -0.07], ["Al", -10.62, -6.95, 6.5], ["Al", -9.76, -5.65, 13.11], ["Al", -8.94, -4.3, 2.21], ["Al", -9.83, -5.66, 8.8], ["Al", -8.25, -5.62, 6.57], ["Al", -11.37, -5.62, 2.17], ["Mo", -17.12, -7.05, 8.77], ["Mo", -7.32, -1.42, 4.4], ["Mo", -9.78, -8.46, 13.17], ["Mo", -12.26, -4.26, -0.05], ["Mo", -2.44, -9.92, 4.39], ["Mo", -12.27, -7.05, 8.78], ["Mo", -2.44, -1.45, 4.39], ["Mo", -14.7, -11.29, 8.77], ["Mo", -4.88, -5.67, 4.4], ["Mo", -4.88, -8.49, 0.0], ["Mo", -17.12, -9.88, 4.37], ["Mo", -2.48, -4.23, -0.01], ["Mo", -12.25, -9.86, 4.37], ["Mo", -2.42, -7.07, 8.78], ["Mo", -4.88, -0.01, -0.01], ["Mo", -14.69, -5.65, 4.37], ["Mo", -14.68, -8.49, -0.03], ["Mo", -4.88, -14.13, 4.38], ["Mo", -7.33, -9.91, 4.37], ["Mo", -9.77, -5.64, 17.56]]}, "run_times": ["relaxations with the learned potential PET-MAD, and not DFT, 4 runs (180 to 192 atoms): 20 to 23 s each on 4 vCPUs (Intel Xeon).", "PBEsol relaxation, in VASP, 4 runs (180 to 192 atoms): 436 to 536 s each on 32 vCPUs (AMD EPYC, Intel Xeon).", "r²SCAN single point with optical matrix elements, in VASP, 6 runs (180 to 192 atoms): 635 to 1,172 s each on 32 vCPUs (AMD EPYC, Intel Xeon).", "PBEsol single point with optical matrix elements, in VASP, 6 runs (180 to 192 atoms): 429 to 793 s each on 32 vCPUs (AMD EPYC, Intel Xeon).", "LDA single point with optical matrix elements, in VASP, 6 runs (180 to 192 atoms): 470 to 1,297 s each on 32 vCPUs (AMD EPYC, Intel Xeon)."]}